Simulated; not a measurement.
{"formula": "EuTe", "space_group": "Fm-3m", "property": "phonon spectrum", "method": {"name": "harmonic phonons by finite displacements in r²SCAN+rVV10", "program": "The DFT code for the forces and phonopy 4.13 for the interpolation, with our own scripts for the force constants and sums", "known_error": "In our tests on crystals that r²SCAN makes magnetic metals, the highest optical frequency at Γ, without any longitudinal shift, was typically 4% from the measured one and at worst 19% (12 crystals), but it gave a stable ferromagnet (hcp Co) a large imaginary mode in two programs."}, "notes": ["The force constants are from frozen waves at 6 distinct wavevectors, on a superlattice that is at least 13 Å across.", "The electrons are smeared by 0.15 eV, which weakens any anomaly that comes from the Fermi surface.", "The sums over the modes are given whether or not the crystal survives to each temperature, and leave out anharmonicity, thermal expansion, the electrons' part and the spins' part.", "The k-points can move a metal's low modes far: in our tests a denser mesh raised one by half in one metal, and made a large imaginary one real in another.", "An instability that the Fermi surface causes between the calculated wavevectors could be missed, as could a weak one to a uniform strain.", "The Debye temperature is that of a Debye spectrum with the same mean frequency, and can lie far from the usual one, which rests on the sound waves.", "The dispersion's lines are in the reciprocal axes of the conventional cell, and run from Γ up to the wave that doubles the primitive cell. A point with * is interpolated, which is least sure for the lowest branches, and can make a real mode imaginary.", "The values leave out spin–orbit coupling.", "The remaining notes are on the crystal's structure and ground state.", "r²SCAN can make the volume of a compound of divalent Eu 5% too small."], "caution": "Some of these results are doubtful; see the notes after them.", "structure": {"cell": {"a": 6.507}, "sites": [["Eu", "4a", 0, 0, 0], ["Te", "4b", 0.5, 0.5, 0.5]], "relaxed_in": "r²SCAN+rVV10", "starting_structure": "a measured one from the Crystallography Open Database"}, "values": {"has_imaginary_modes": false, "highest_frequency_cm-1": 124, "optical_frequencies_at_gamma_cm-1": [116, 116, 116], "frequencies_at_zone_boundary_cm-1": {"X": [47, 47, 64, 118, 118, 124], "L": [80, 80, 97, 97, 112, 112]}, "dispersion_cm-1": {"(ζ, 0, 0)": {"ζ = 0": [0, 0, 0, 116, 116, 116], "ζ = 1/4*": [19, 19, 48, 117, 117, 117], "ζ = 1/2": [34, 34, 86, 111, 118, 118], "ζ = 3/4*": [44, 44, 82, 116, 118, 118], "ζ = 1": [47, 47, 64, 118, 118, 124]}, "(ζ, ζ, 0)": {"ζ = 0": [0, 0, 0, 116, 116, 116], "ζ = 1/4*": [27, 44, 58, 113, 118, 120], "ζ = 1/2": [48, 79, 98, 99, 112, 121], "ζ = 3/4*": [61, 62, 77, 112, 117, 123], "ζ = 1": [47, 47, 64, 118, 118, 124]}, "(ζ, ζ, ζ)": {"ζ = 0": [0, 0, 0, 116, 116, 116], "ζ = 1/8*": [24, 24, 35, 116, 116, 119], "ζ = 1/4*": [48, 48, 67, 112, 112, 123], "ζ = 3/8*": [68, 68, 93, 105, 105, 122], "ζ = 1/2": [80, 80, 97, 97, 112, 112]}}, "density_of_states": {"bin_width_cm-1": 10, "percent_of_modes": [0, 0, 1, 2, 6, 9, 10, 10, 5, 7, 12, 27, 10]}, "mean_frequency_cm-1": 90, "mean_frequency_by_element_cm-1": {"Eu": 84, "Te": 97}, "debye_temperature_of_the_mean_frequency_K": 173, "widest_gap_cm-1": 0, "zero_point_energy_meV_per_atom": 16.8, "vibrational_free_energy_meV_per_atom": {"50 K": 15, "100 K": 7, "200 K": -24, "298 K": -68, "600 K": -246, "1000 K": -543}, "vibrational_entropy_J_per_K_mol_atoms": {"50 K": 8.9, "100 K": 21.7, "200 K": 37.6, "298 K": 47.4, "600 K": 64.6, "1000 K": 77.3}, "isochoric_heat_capacity_J_per_K_mol_atoms": {"50 K": 14.6, "100 K": 21.5, "200 K": 24.0, "298 K": 24.5, "600 K": 24.8, "1000 K": 24.9}, "isochoric_specific_heat_at_298_K_J_per_g_K": 0.175, "mean_on_site_force_constant_N_per_m": {"Eu": 70, "Te": 76}, "rms_displacement_along_one_axis_at_298_K_Å": {"Eu": 0.105, "Te": 0.101}, "rms_displacement_along_one_axis_at_0_K_Å": {"Eu": 0.039, "Te": 0.04}}, "measured": ["The measured highest infrared-active phonon that isn't an LO mode is 110 cm⁻¹, at 5 K, by far-infrared transmission, on a film (Aigle et al., Physical Review B, 2001).", "A measured frequency includes anharmonicity, which a harmonic one leaves out, and a mode that the measurement doesn't see can lie higher.", "Measured: Debye temperature 189 K (NaCl type, from elastic constants).", "Measured: Debye temperature 134 K (NaCl type, diffraction, from X-ray Debye-Waller factors).", "Measured: heat capacity 52.17 J/(mol K).", "Measured: heat capacity 52.17 J/(mol K), or 26.09 J/(K·mol of atoms).", "Measured on EuTe (Fm-3m): highest zone-centre phonon 109.5 cm⁻¹ (film, 5 K, far-infrared transmission).", "Measured: standard entropy 113.8 J/(mol K) (rock-salt, 298 K)."], "ground_state": {"method": "r²SCAN+rVV10", "program": "dft", "energy_above_hull_meV_per_atom": 0, "magnetic_order": "ferromagnetic"}, "notes_on_the_results": {"notes": ["The zone's boundary is listed only where a wave doubles the cell. The softest mode there has 58% of its kinetic energy on Eu and 42% on Te, and moves the atoms mostly across the wavevector.", "The spectrum has no gap wider than 6 cm⁻¹.", "It's calculated as a metal, without LO–TO splitting, so if the real crystal has a gap, the top of each band of modes may be too low.", "The forces are those of its calculated ferromagnetic order at 0 K.", "The remaining notes are on the crystal's structure and ground state.", "r²SCAN puts europium's filled 4f states too high, which often closes a gap, and then makes its magnetic order unreliable. In that functional the crystal's electrons nearly fill whole bands, so the real one may well be a semiconductor.", "Spin–orbit coupling takes the ground state's density of states at the Fermi level from 0.20 to 0.45 per eV per atom.", "r²SCAN+rVV10 can choose the wrong magnetic order in a metal."]}, "run_times": {"this_property": ["r²SCAN+rVV10 single point (2 atoms, 3,456 k-points, spin-polarised): 31 s on 4 vCPUs (Intel Xeon).", "r²SCAN+rVV10 single point, 8 runs (spin-polarised): from 37 s (4 atoms, 1,728 k-points) to 6.9 min (8 atoms, 864 k-points) on 16 vCPUs (Intel Xeon), summing to 19 min.", "phonopy, phonon spectrum and thermal properties from given force constants (2 atoms): 2 s on 4 vCPUs (AMD EPYC).", "phonopy, phonon density of states from given force constants (2 atoms): 2 s on 4 vCPUs (AMD EPYC).", "phonopy, phonon dispersion from given force constants (2 atoms): 1 s on 4 vCPUs (AMD EPYC).", "Together these used 5.2 vCPU-hours."]}}